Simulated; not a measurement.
{"formula": "C12H12N4", "space_group": "C2/c", "property": "spin–orbit splittings at the band edges", "method": {"name": "r²SCAN with spin–orbit coupling", "program": "dft", "known_error": "In our tests on 11 semiconductors with no atom heavier than tellurium, r²SCAN's split-off energies were typically 5% under the measured ones (in Carrier and Wei, arXiv:cond-mat/0403409), while its gaps are usually too narrow, and its spin splittings have had only one test against measurement (Sakano et al., arXiv:1205.3005)."}, "notes": ["The bands, and so the gap, were made self-consistent with spin–orbit coupling, with no atom moved.", "The crystal has an inversion, which with time reversal keeps every level twofold, so no band's spins are split.", "Coordinates of k are in the reciprocal axes of the conventional cell."], "caution": "The crystal's structure or ground state is in some doubt; see the notes after the results.", "values": {"r²SCAN_gap_without_the_coupling_eV": 1.27, "r²SCAN_gap_with_the_coupling_eV": 1.27, "valence_top_at": "zone-boundary point k = (1, 0, 0)", "conduction_bottom_at": "Γ", "valence_spin_splitting_meV": 0, "valence_spin_splitting_coefficient_α_eV_Å": 0, "conduction_spin_splitting_meV": 0, "conduction_spin_splitting_coefficient_α_eV_Å": 0}, "structure": {"cell": {"a": 22.104, "b": 5.761, "c": 8.047, "beta": 105.94}, "sites": [["C", "8f", 0.0726, 0.1416, 0.0843], ["C", "8f", 0.0981, 0.356, 0.0478], ["C", "8f", 0.1087, -0.0044, 0.2135], ["C", "8f", 0.1594, 0.416, 0.1429], ["C", "8f", 0.1688, 0.0588, 0.3069], ["C", "8f", 0.1938, 0.2706, 0.2706], ["H", "8f", 0.0172, 0.4642, 0.8816], ["H", "8f", 0.0773, 0.3369, 0.4184], ["H", "8f", 0.0882, 0.1672, 0.7382], ["H", "8f", 0.1786, 0.4197, 0.6161], ["H", "8f", 0.1961, 0.0552, 0.9071], ["H", "8f", 0.2407, 0.3236, 0.3432], ["N", "8f", 0.0117, 0.0958, 0.9849], ["N", "8f", 0.0639, 0.4956, 0.9192]], "relaxed_in": "r²SCAN+rVV10", "starting_structure": "a measured one from the Crystallography Open Database"}, "ground_state": {"method": "r²SCAN+rVV10", "program": "dft", "energy_above_hull_meV_per_atom": 211, "magnetic_order": "none"}, "notes_on_the_results": {"notes": ["Without the coupling, neither edge is a threefold level that lies clear of the other bands, so no split-off energy is given.", "The remaining notes are on the crystal's structure and ground state.", "In our tests on crystals of molecules, so narrow a gap in r²SCAN+rVV10 was typically 25 to 40% narrower than HSE06's, which may itself be too narrow."]}, "run_times": {"this_property": ["r²SCAN single point, 2 runs (56 atoms): 6 s (20 k-points) and 13 s (100 k-points) on 16 vCPUs.", "r²SCAN single point with band energies, 2 runs (56 atoms, 20 k-points): 9 s (bands at 74 k-points) and 9 s (bands at 22 k-points) on 16 vCPUs.", "r²SCAN+SOC single point with band energies (56 atoms, 20 k-points, with a search for the band edges over many further k-points): 11 s on 16 vCPUs (AMD EPYC).", "Together these used 13 vCPU-minutes."]}}